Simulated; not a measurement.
{"formula": "SiC", "space_group": "F-43m", "property": "core-level binding energy in X-ray photoemission", "of": {"line": "Si 2p3/2"}, "method": {"name": "HSE06 without the valence electrons' spin–orbit coupling, with a core electron taken out of one atom in a supercell of 54 atoms, and the valence electrons relaxed (ΔSCF)", "program": "dft", "known_error": "In our tests without moments, this calculation in HSE06 missed 25 measured lines of B to Ti by 0.45 eV on average, mostly on the low side."}, "notes": ["The hole leaves the supercell charged. The DFT code adds 0.39 eV for its periodic images, with the electrons' permittivity of 6.5 that it gives in r²SCAN.", "Counted from the valence band's top, an energy tells as much of that top as of the atom's charge, and a spectrum that is counted from the Fermi level would lie higher.", "The energies are the calculation's own, with no measured line to set their scale. In the supercell, the DFT code's search for a lower state of the electrons was off. Satellites, vibrations and surfaces are left out.", "The remaining notes are on the crystal's structure and ground state.", "The gap in r²SCAN is typically 20 to 30% too narrow, by our tests."], "caution": "The crystal's structure or ground state is in some doubt; see the notes after the results.", "values": {"binding_energy_from_the_valence_band_top_eV": 98.77, "counted_from": "the valence band's top"}, "structure": {"cell": {"a": 4.356}, "sites": [["Si", "4a", 0, 0, 0], ["C", "4c", 0.25, 0.25, 0.25]], "relaxed_in": "r²SCAN", "starting_structure": "a measured one from the Crystallography Open Database"}, "ground_state": {"method": "r²SCAN", "program": "dft", "energy_above_hull_meV_per_atom": 0, "magnetic_order": "none"}, "notes_on_the_results": {"notes": ["The same calculation in plain r²SCAN gives 100.88 eV. Part of that difference is the core's own, and alike in all of the element's crystals.", "The remaining notes are on the crystal's structure and ground state.", "One structure of this formula that might lie lower, SiC (space group R3m, with 98 atoms in its primitive cell), went uncalculated, so the energy above the hull may be too low."]}, "run_times": {"this_property": ["HSE06 single point (2 atoms, 432 k-points): 5 s on 16 vCPUs (AMD EPYC).", "r²SCAN DFPT permittivity and Born charges with their ground state (2 atoms, 10×10×10 k-mesh, 10×10×10 k-mesh for the density and further k-points of its own for the field's response): 6 s on 4 vCPUs (AMD EPYC).", "pydefect, image-charge correction: 2 s on 4 vCPUs (AMD EPYC).", "HSE06 ΔSCF core-level binding energy from a ground state and a spin-polarised core-hole run (54 atoms, 16 k-points): 2.3 min on 16 vCPUs (AMD EPYC).", "r²SCAN single point (2 atoms, 432 k-points): 3 s on 4 vCPUs (AMD EPYC).", "r²SCAN ΔSCF core-level binding energy from a ground state and a spin-polarised core-hole run (54 atoms, 16 k-points): 17 s on 16 vCPUs (AMD EPYC).", "Together these used 43 vCPU-minutes."]}}